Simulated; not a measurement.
{"formula": "KSi2P3", "space_group": "C2/c", "property": "point defect", "of": {"defect": "interstitial Si"}, "method": {"name": "HSE06 supercell at one k-point, with the atoms held where r²SCAN left them after a search in PBEsol, and corrected for its size", "program": "VASP 6.6.1, with our DFT code for the band gap and the permittivities, and pydefect 0.10.1 for the correction", "known_error": "This sort of defect wasn't checked systematically, but donors' levels deeper than 0.1 eV were 0.3 eV from measured ones on average, and anion vacancies' 0.5 eV."}, "notes": ["Charges from +4 to 0 were calculated, in a supercell of 96 atoms whose images lie 10.2 Å apart. There, at one mean-value k-point, away from Γ, VASP relaxed 20 defect structures with PBEsol, and then, with r²SCAN, the best at each charge that the defect held. A relaxation stops, often at its first step in the second functional, once it is predicted to gain under 4 meV more in the first or 8 meV in the second, and that gain is counted. One that runs out of steps may have up to 50 meV left. The size correction (after Kumagai and Oba) uses a static permittivity of 8.9 to 11.3 by axis.", "Each charge's spin was chosen at a k-point that splits degenerate levels, and in PBEsol unless another came close there, so a higher one may be the true one. Only its likeliest places were calculated, so a lower one may have been missed. Only the nearest neighbours are listed, so longer bonds may be left out.", "The remaining notes are on the crystal's structure and ground state.", "The gap in r²SCAN is typically 20 to 30% too narrow, by our tests."], "caution": "Some of these results are doubtful; see the notes after them.", "structure": {"cell": {"a": 10.17, "b": 10.169, "c": 21.15, "beta": 96.91}, "sites": [["K", "8f", 0.0791, 0.1877, 0.0678], ["K", "8f", 0.1703, 0.4371, 0.432], ["Si", "4e", 0, 0.0605, 0.25], ["Si", "4e", 0, 0.5643, 0.25], ["Si", "8f", 0.0311, 0.1876, 0.874], ["Si", "8f", 0.2191, 0.4376, 0.6265], ["Si", "8f", 0.2481, 0.1876, 0.75], ["P", "8f", 0.0786, 0.3129, 0.5637], ["P", "8f", 0.1019, 0.4306, 0.185], ["P", "8f", 0.1155, 0.0554, 0.6838], ["P", "8f", 0.1345, 0.1942, 0.3151], ["P", "8f", 0.1487, 0.3197, 0.8162], ["P", "8f", 0.1719, 0.0624, 0.9364]], "relaxed_in": "r²SCAN", "starting_structure": "a measured one from the Crystallography Open Database"}, "values": {"host_band_gap_eV": 1.68, "stable_charges": [3, 2, 1, 0], "further_charges_may_be_stable": true, "transition_levels": [{"charges": "+3/+2", "above_valence_band_eV": 0.14, "below_conduction_band_eV": 1.54}, {"charges": "+2/+1", "above_valence_band_eV": 1.19, "below_conduction_band_eV": 0.49}, {"charges": "+1/0", "above_valence_band_eV": 1.41, "below_conduction_band_eV": 0.28}]}, "ground_state": {"method": "r²SCAN", "program": "our DFT code", "energy_above_hull_meV_per_atom": 0, "magnetic_order": "none"}, "notes_on_the_results": {"notes": ["VASP then ran HSE06 on five of the defect's structures and on the perfect cell, with the atoms held. Those are the states that were stable in r²SCAN or might become so, and the hybrid hasn't tested any other charge. The valence-band top is the perfect cell's highest level, moved by r²SCAN's step from its k-point to the true top, and the gap of 1.7 eV is HSE06's by our DFT code.", "As the Fermi level rises through the gap, the defect's charge goes from +3 to +2, then +1, then 0. (+3/+2) lies 0.14 eV above the valence-band top and 1.54 eV below the conduction-band bottom. (+2/+1) lies 1.19 eV above the valence-band top and 0.49 eV below the conduction-band bottom. (+1/0) lies 1.41 eV above the valence-band top and 0.28 eV below the conduction-band bottom. No negative state was found to be stable in the gap.", "Counting from the valence-band top, the study from r²SCAN's energies, in the same gap, has (+3/+2) at 0.21 eV; (+2/+1) at 1.12 eV; (+1/0) at 1.28 eV.", "At a charge of +2, it has 4 P at 2.46 to 2.88 Å and 1 Si at 2.68 Å, and 2 K atoms have moved 0.7 Å away from it. At a charge of +1, with one unpaired electron and 42% of the atoms' spin on one Si, it has 3 P at 2.46 to 2.88 Å and 1 Si at 2.66 Å. At a charge of +3, with one unpaired electron and 38% of the atoms' spin on one Si, it has 3 P at 2.35 to 2.38 Å and 1 Si at 2.75 Å. At a charge of 0, with two unpaired electrons and 52% of the atoms' spin on one P, it has 1 P at 2.14 Å and 2 Si at 2.33 Å, and one P atom has moved 1.9 Å away from it.", "No run was made at a negative charge, since the search stops where PBEsol shows no level of the defect's own for more electrons, so such a state isn't ruled out. That near the valence-band top, and at so high a charge, (+3/+2) may not lie in the gap at all, given the error of the correction for the cell's size.", "The charge +1 is stable by only 0.11 eV, which is within this method's error, so it may not be stable at all."]}, "run_times": {"this_property": ["Our DFT code, r²SCAN single point (48 atoms, 15 k-points): 9 s on 16 vCPUs (AMD EPYC).", "Our DFT code, HSE06 single point with band energies (48 atoms, 9 k-points, bands at 1 k-point): 3.2 min on 32 vCPUs (Intel Xeon).", "Our DFT code, r²SCAN single point with band energies (48 atoms, 18 k-points, bands at 4 k-points): 28 s on 4 vCPUs (Intel Xeon 6975P-C).", "Our DFT code, r²SCAN DFPT Γ-point phonons, permittivity and Born charges with their ground state (48 atoms, 24 k-points, further k-points of its own for the field's response): 5.1 min on 16 vCPUs (AMD EPYC).", "pydefect, finite-size charge corrections, 22 runs: 2 to 4 s each on 4 vCPUs, summing to 49 s.", "Its runs, timed or not, include those on the perfect crystal, and the semilocal search for the defect's structures."]}}